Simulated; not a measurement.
{"formula": "Ba2PdNpS6", "space_group": "C2/m", "property": "orbital make-up of the electronic states", "method": {"name": "r²SCAN+rVV10, with Löwdin's projections of the states", "program": "our DFT code", "known_error": "In our tests on 61 crystals, our DFT code and VASP agreed within 0.05 eV on a centre and 1 point on a share nine times in ten, but another choice of orbitals often changes a share by 10 to 60% of itself, and typically moves a centre by 0.1 eV, or by 0.3 for an early metal's d and 0.7 for a metal's p."}, "notes": ["Our DFT code projects the states on free atoms' orbitals, made orthogonal by Löwdin's method, and our own script averages over energy, so counts and shares are approximate.", "A shell's centre is the mean energy of the middle 80% of its filled states, over all its element's atoms, and its marks are the means around their 10% and 90% points. Its count includes its share of the bonds, so a formally empty shell has one too.", "Energies are from the valence-band top, and states are counted down to −12 eV, or −17 for Ba 5p, Np 6d and S 3p. A shell may have gaps between its marks, so its centre is a mean and needn't be a level. Weight in a distant band can pull a mark far out, and the centre too.", "In reality the 5f states of Np are much changed by spin–orbit coupling and by correlation, which are left out, so their figures are only a rough guide.", "The shares of the highest filled and the lowest empty state are means over any states that are degenerate with them. Those within 0.3 eV can differ, since a flatter band nearby can outweigh that state.", "The rest of the states lies in shells that aren't named, such as most elements' outer s, or in no orbital, as between the atoms. Most metals' empty p shells aren't projected on, so their neighbours' counts and shares take in part of that weight.", "The empty d shell of Ba is projected on for the shares, and not for the counts.", "The d shells of Ba and Np are wide enough to take in part of the neighbours' states, so their weight in the filled states can be too high.", "These states are calculated without spin–orbit coupling, which would split Ba 5p.", "The remaining notes are on the crystal's structure and ground state.", "A partly filled 5f shell has several states in r²SCAN, and a calculation can end in one that is up to 0.1 eV per atom above the lowest, with another gap and another ranking of the magnetic orders. An order of the 5f electrons can distort a crystal far more here than it really does: in our tests it strained a cubic one by 3.5%.", "The ground state's moments on neptunium are the spins alone, without the orbital moments that spin–orbit coupling brings. The real moments on neptunium, and their order, may be quite different, or they may vanish.", "r²SCAN puts the filled 5f levels of neptunium too high and the empty ones too low, so the real gap may be much wider than r²SCAN's.", "The ground state's band edges weren't searched for again with spin–orbit coupling, so its gap with that may be too wide. The ground state's two gaps alone don't show whether spin–orbit coupling has inverted the bands.", "r²SCAN+rVV10 can choose the wrong magnetic order, or give one to a crystal that really has none."], "caution": "The crystal's structure or ground state is in some doubt; see the notes after the results.", "structure": {"cell": {"a": 11.895, "b": 6.881, "c": 12.547, "beta": 107.38}, "sites": [["Ba", "4i", 0.1308, 0, 0.3991], ["Ba", "4i", 0.3091, 0, 0.8722], ["Pd", "2a", 0, 0, 0], ["Pd", "2d", 0, 0.5, 0.5], ["Np", "4i", 0.3983, 0, 0.2356], ["S", "4i", 0.1703, 0, 0.161], ["S", "4i", 0.3818, 0, 0.6286], ["S", "8j", 0.0819, 0.2446, 0.9091], ["S", "8j", 0.1221, 0.2492, 0.6124]], "relaxed_in": "r²SCAN+rVV10", "starting_structure": "a calculated one from the Alexandria database"}, "values": {"filled_shells": {"Ba 5p": {"electrons_per_atom": 6.0, "centre_eV": -12.72, "lower_mark_eV": -13.4, "upper_mark_eV": -11.8}, "Pd 4d": {"electrons_per_atom": 8.6, "centre_eV": -4.31, "lower_mark_eV": -5.3, "upper_mark_eV": -1.8}, "Np 6d": {"electrons_per_atom": 2.7, "centre_eV": null, "lower_mark_eV": null, "upper_mark_eV": -1.8}, "Np 5f": {"electrons_per_atom": 4.0, "centre_eV": -1.05, "lower_mark_eV": -2.4, "upper_mark_eV": -0.3}, "S 3p": {"electrons_per_atom": 4.7, "centre_eV": -2.53, "lower_mark_eV": -4.9, "upper_mark_eV": -1.0}}, "shares_within_0.3_eV_of_the_valence_band_top_percent": {"Np 5f": 61, "S 3p": 32, "Pd 4d": 2, "Ba 5d": 2, "Np 6d": 1, "the rest": 2}, "shares_within_0.3_eV_of_the_conduction_band_bottom_percent": {"S 3p": 41, "Np 5f": 23, "Pd 4d": 21, "Np 6d": 4, "Ba 5d": 3, "the rest": 7}, "shares_of_the_highest_filled_state_percent": {"Np 5f": 62, "S 3p": 35, "Ba 5d": 1, "the rest": 1}, "shares_of_the_lowest_empty_state_percent": {"S 3p": 34, "Np 5f": 28, "Pd 4d": 21, "Np 6d": 5, "Ba 5d": 2, "the rest": 10}}, "ground_state": {"method": "r²SCAN+rVV10", "program": "our DFT code", "energy_above_hull_meV_per_atom": 79, "magnetic_order": "antiferromagnetic", "kind_of_order_is_decided_in_this_method": false}, "notes_on_the_results": {"notes": ["Part of Np 6d lies far down, among the s bands, which pull its lower mark down to −12.8 eV, and can pull its centre too, which comes out at −5.00 eV, so neither is given as a value.", "The highest energy at which Ba 5p holds most of the states is −12.60 eV, with no empty range between that and the next filled states.", "The remaining notes are on the crystal's structure and ground state.", "The crystal's relaxation began in space group R-3m with 20 atoms in the primitive cell, and didn't keep that symmetry.", "The magnetic order is undecided, since the states that were compared may fill their orbitals differently.", "Against the structure on which the magnetic orders were first compared, the lowest one's relaxation shifts atoms by up to 0.74 Å."]}, "run_times": {"this_property": ["Our DFT code, r²SCAN+rVV10 single point with density of states, 2 runs (40 atoms, 45 k-points, 200-point k-mesh for the density of states, spin-polarised): 22 to 24 min each on 16 vCPUs (Intel Xeon).", "Of these, the runs added for the analysis of the shells (methods run: r²SCAN+rVV10) used 6.4 vCPU-hours.", "Of these, the runs added for the analysis of the band edges (methods run: r²SCAN+rVV10) used 5.8 vCPU-hours.", "A calculation may also rest on runs that weren't added for it."]}}